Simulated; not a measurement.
{"molecule": "ZrCl2(OiPr)", "what": "The cross section and rate for the ionisation of dichloro(isopropoxo)zirconium by electrons, with its polarisability, in the gas", "formula": "C3H7Cl2OZr", "ligands": {"OiPr": "isopropoxo"}, "about": "Each species is calculated as one molecule in vacuum, in its lowest form found. Molecules are chosen to fill series, and some have never been made.", "series": ["The ions of MCl2(OiPr), in the gas", "The ions of ZrCl2X, in the gas", "The ions of ZrClₙ(OiPr), in the gas", "The ions of ZrCl₃₋ₙ(OiPr)ₙ, in the gas"], "method": {"structure": "The lowest form found of the neutral, a doublet, from starts that the learned potential OrbMol-v2 proposed. It was relaxed in ωB97X-D3(BJ), in PySCF.", "cross_section": "The binary-encounter-Bethe (BEB) model of Kim and Rudd (Phys. Rev. A 50, 3954), a formula with no fitted constant, on the binding and kinetic energies of Hartree–Fock orbitals from PySCF 2.15.1. Those are in def2-TZVP. The level with the largest share (99%) of the orbital that ωB97X-D3(BJ)'s ion lacks is moved to ωB97M-V's vertical ionisation energy, as is any that lies above that, and the others keep Hartree–Fock's energies, which are often too deep. The rates depend strongly on those levels, so they're rougher than the peak. It's the total over all the ions that a collision gives, but leaves out excitation followed by autoionisation. Orbitals of like energies are listed together. Atoms beyond Ne have that basis uncontracted, and SBKJC core potentials, after Huo and Kim (Chem. Phys. Lett. 319, 576). Ionisation from those cores is left out.", "on_G₀W₀'s_levels": "The same sum, on ωB97X-D3(BJ)'s orbitals in that basis, with their binding energies from PySCF's G₀W₀ (density-fitted, by analytic continuation), and with no level moved. Each estimates a band of the photoelectron spectrum, without spin–orbit coupling, though beyond about 20 eV a real band often breaks up into satellites. Levels that DFT puts deeper than 40 eV only keep DFT's energies, and are marked so. A level's make-up is Löwdin's, in the free atoms' orbitals. Each spin has levels of its own, which only roughly stand for the ion's multiplets.", "dipole_and_polarisability": "ωB97M-V without its VV10 term, in PySCF, with all electrons in x2c-TZVPPall and diffuse functions. The polarisability is the electronic part alone, from the dipole in small static fields."}, "checks_against_measurements": ["On 1 measured peak cross section of a transition metal's compound, BEB on Hartree–Fock's levels is off by 0.30 Å² (2.0%), but that is too few to judge. BEB on G₀W₀'s levels is off by 9.7%.", "The rates, and the cross sections away from the peak, aren't checked.", "On 23 measured first photoelectron bands of transition metals' compounds (mostly closed shells), G₀W₀ is off by a mean of 0.25 eV (2.6%) and at most 0.7 eV, which passes the limit of 5% that was set beforehand. Their deeper levels aren't checked.", "On 16 measured polarisabilities (of hydrides, halides, three metallocenes and OsO4), ωB97M-V is off by a mean of 0.31 Å³ (3.6%), which passes the limit of 6% that was set beforehand, as do its trends. It had no case like this one, so this counts as unchecked."], "vertical_ionisation_energy_eV": {"ωB97M-V": 7.25, "PBE0-D3(BJ)": 7.23, "r²SCAN-D4": 7.18, "B2GP-PLYP-D3(BJ)": 7.18, "CCSD(T)": 7.25}, "Hartree–Fock_orbitals_[binding_eV,kinetic_eV,electrons]": [[8.7, 30.8, 1, "moved to the ionisation energy"], [12.2, 33.6, 3], [12.5, 33.3, 4], [12.5, 35.2, 1], [12.6, 22.6, 4], [13.4, 28.8, 2], [13.9, 25.0, 2], [14.3, 33.8, 2], [14.6, 36.3, 2], [15.1, 27.5, 2], [15.1, 37.7, 2], [16.8, 37.5, 2], [17.3, 36.0, 2], [18.4, 36.1, 2], [22.0, 41.4, 2], [25.8, 35.2, 2], [28.4, 40.1, 2], [28.7, 16.9, 4], [35.8, 68.2, 2], [40.9, 42.1, 1], [41.9, 39.9, 1], [43.0, 41.2, 4], [69.6, 27.7, 2], [306.2, 436.0, 6], [559.6, 794.4, 2]], "BEB_cross_section_Å²": {"8 eV": 0.108, "10 eV": 0.403, "12 eV": 0.656, "15 eV": 2.41, "20 eV": 6.77, "30 eV": 12.9, "50 eV": 18.0, "70 eV": 19.2, "100 eV": 18.8, "200 eV": 15.0, "500 eV": 8.8, "1000 eV": 5.34}, "its_peak": {"eV": 76, "Å²": 19.2}, "BEB_rate_coefficient_for_Maxwellian_electrons_m³_per_s": {"kT = 2 eV": {"value": 5.8e-16, "with_the_methods'_highest_and_lowest_ionisation_energies": [5.8e-16, 6e-16]}, "kT = 3 eV": {"value": 3.9e-15, "with_the_methods'_highest_and_lowest_ionisation_energies": [3.9e-15, 4e-15]}, "kT = 5 eV": {"value": 2.5e-14, "with_the_methods'_highest_and_lowest_ionisation_energies": [2.5e-14, 2.5e-14]}, "kT = 10 eV": {"value": 1.3e-13, "with_the_methods'_highest_and_lowest_ionisation_energies": [1.3e-13, 1.3e-13]}}, "on_G₀W₀'s_levels": {"G₀W₀_levels_[binding_eV,kinetic_eV,electrons,make-up]": [[7.3, 29.9, 1, "70% Zr 4d, 26% Zr 5s"], [11.1, 43.9, 2, "39% Cl 3p, 38% O 2p"], [11.4, 42.2, 2, "37% O 2p, 24% Cl 3p"], [11.7, 28.0, 4, "76% Cl 3p"], [11.9, 22.8, 4, "90% Cl 3p"], [12.6, 29.4, 2, "57% Cl 3p, 20% C 2p"], [12.9, 25.0, 2, "82% Cl 3p"], [13.5, 35.4, 4, "42% C 2p, 30% H 1s"], [14.2, 36.8, 2, "47% C 2p, 26% H 1s"], [14.3, 29.1, 2, "57% C 2p, 35% H 1s"], [15.4, 36.0, 2, "54% C 2p, 24% O 2p"], [16.0, 35.5, 2, "57% C 2p"], [16.9, 36.8, 2, "47% C 2p, 26% O 2p"], [19.8, 42.9, 2, "26% H 1s, 26% C 2s"], [23.0, 36.1, 2, "48% C 2s, 32% H 1s"], [24.1, 16.8, 4, "87% Cl 3s"], [24.8, 42.3, 2, "47% C 2s, 20% H 1s"], [30.5, 68.9, 2, "57% O 2s"], [37.1, 40.8, 2, "98% Zr 4p"], [37.9, 40.7, 4, "94% Zr 4p"], [61.4, 27.8, 2, "98% Zr 4s", "DFT's"], [280.4, 435.5, 6, "99% C 1s", "DFT's"], [523.5, 793.8, 2, "100% O 1s", "DFT's"]], "BEB_cross_section_Å²": {"8 eV": 0.0983, "10 eV": 0.393, "12 eV": 0.848, "15 eV": 3.5, "20 eV": 8.53, "30 eV": 15.3, "50 eV": 20.8, "70 eV": 21.8, "100 eV": 21.2, "200 eV": 16.7, "500 eV": 9.72, "1000 eV": 5.88}, "its_peak": {"eV": 72, "Å²": 21.9}, "BEB_rate_coefficient_for_Maxwellian_electrons_m³_per_s": {"kT = 2 eV": 7.1e-16, "kT = 3 eV": 5e-15, "kT = 5 eV": 3.1e-14, "kT = 10 eV": 1.6e-13}, "agreement": "Its first level, at 7.32 eV, is 1% above ωB97M-V's vertical ionisation energy. Its peak is 14% above that on Hartree–Fock's levels, and its rate at kT = 3 eV is 28% above theirs."}, "in_ωB97M-V": {"dipole_moment_D": 3.71, "mean_polarisability_Å³": 17.4}, "atoms_in_ωB97X-D3(BJ)_Å": "Zr 0.000 0.000 0.000; Cl 1.637 -0.485 -1.628; Cl -1.199 2.031 0.107; C -0.183 -3.728 1.490; C -0.769 -2.450 2.076; C -2.283 -2.504 2.233; O -0.427 -1.352 1.239; H -0.624 -3.932 0.501; H 0.908 -3.637 1.374; H -0.393 -4.586 2.148; H -0.307 -2.253 3.060; H -2.571 -3.316 2.919; H -2.761 -2.688 1.257; H -2.666 -1.555 2.637", "run_times": ["ωB97X-D3(BJ) relaxations of a neutral species, with its vibrations, and its single points in four functionals and with spin–orbit coupling, and its ions at that structure, its Hartree–Fock orbitals and its dipole in small fields, in PySCF (14 atoms): 1,165 s on 8 vCPUs (Intel Xeon).", "ωB97X-D3(BJ) single points of a neutral and its cation, with the neutral's Hartree–Fock orbitals and G0W0 levels, in PySCF (14 atoms): 253 s on 8 vCPUs (Intel Xeon)."]}